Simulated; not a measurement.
{"formula": "ScPS", "space_group": "Pnma", "property": "relaxed structure and formation energy", "method": {"name": "r²SCAN", "program": "dft", "known_error": "On compounds other than oxides and halides in our tests, it missed measured formation enthalpies by 0.06 eV per atom and volumes by 1.6% on average. Its competing phases and elements may have used any of our builds. Put on one zero, their energies agreed within 0.13 meV per atom in nine of ten, but about one magnetic run in fifty ended in another state."}, "notes": ["A learned potential took the relaxation's first steps, and DFT finished it. No distortion of lower symmetry was looked for, except any that an order of spins or orbitals brings, so the crystal may be unstable against one.", "The hull is built from a list of measured and predicted phases of these elements, in the same method. Most of those were relaxed by a learned potential and then loosely by DFT, which in a few left the potential's cell as it was.", "In our tests the cohesive energies of 22 transition metals missed by 0.4 eV per atom on average, and a compound carries its elements' errors in proportion.", "The formation energy is relative to hcp Sc (ferromagnetic in r²SCAN, unlike the real metal; the moments lower that metal by about 40 meV per Sc atom), black P (measured enthalpies usually start from red P or else from white P, which lies higher) and orthorhombic S₈."], "caution": "Some of these results are doubtful; see the notes after them.", "structure": {"cell": {"a": 6.642, "b": 3.49, "c": 8.821}, "sites": [["Sc", "4c", 0.2142, 0.25, 0.1655], ["P", "4c", 0.0966, 0.25, 0.4617], ["S", "4c", 0.0808, 0.25, 0.846]], "relaxed_in": "r²SCAN", "before_relaxation": {"source": "a calculated one from the Alexandria database", "space_group": "Pnma", "cell": {"a": 6.633, "b": 3.494, "c": 8.808}, "sites": [["Sc", "4c", 0.2141, 0.25, 0.1642], ["P", "4c", 0.0976, 0.25, 0.461], ["S", "4c", 0.0832, 0.25, 0.8469]]}}, "values": {"formation_energy_eV_per_atom": -1.515, "energy_above_hull_meV_per_atom": 83, "cohesive_energy_eV_per_atom": 4.97, "band_gap_eV": 0.0, "states_at_fermi_level_per_eV_per_atom": 0.04, "unenhanced_sommerfeld_coefficient_mJ_per_K2_per_mol_of_atoms": 0.1, "density_g_per_cm3": 3.51, "volume_Å3_per_atom": 17.04, "magnetic_order": "none", "dimensions_of_bonding": 3, "is_polar": false, "nearest_neighbours_Å": {"P–P": 2.27, "Sc–S": 2.63}, "neighbours": {"Sc": "5 S (2 at 2.63, 2 at 2.73 and 1 at 2.95 Å) and 4 P (1 at 2.73, 1 at 2.78 and 2 at 2.80 Å)", "P": "2 P at 2.27 Å (101° apart) and 4 Sc (1 at 2.73, 1 at 2.78 and 2 at 2.80 Å)", "S": "5 Sc (2 at 2.63, 2 at 2.73 and 1 at 2.95 Å)"}, "shortest_distances_of_other_pairs_Å": {"Sc–Sc": 3.49}, "lowest_mixture_of_other_formulas": [{"formula": "Sc2S3", "space_group": "Fddd", "share_of_atoms": 0.521, "formation_energy_eV_per_atom": -2.197, "structure_is_from": "the Materials Project"}, {"formula": "Sc6P5S", "space_group": "C2/m", "share_of_atoms": 0.25, "formation_energy_eV_per_atom": -1.812, "structure_is_from": "Alexandria"}, {"formula": "P", "share_of_atoms": 0.229}], "energy_above_that_mixture_meV_per_atom": 83}, "notes_on_the_results": {"notes": ["The states at the Fermi level are averaged over about 0.1 eV. Its bands overlap so little that this average may be what gives it most of them, so they and the Sommerfeld coefficient are only rough.", "Through its 4 P and 5 S, Sc shares faces with 4 Sc, edges with 8 Sc, and corners with 4 Sc.", "Another structure of this formula, one built by analogy with a form of YPS, in space group Cmce, lies 52 meV per atom below the crystal. That structure has a formation energy of −1.566 eV per atom and 16.8 Å³ per atom, and is listed with 12 atoms in its primitive cell. On its own mesh of k-points, that structure's gap is 0.3 eV in r²SCAN (a full calculation, which looks between those k-points, may find it up to 1 eV narrower, or closed).", "No lower state came from starting with parallel spins.", "It has no gap, as the valence and conduction bands overlap, by at least 0.20 eV.", "Its bands, in r²SCAN, touch or overlap only slightly, and that functional can close a real gap."]}, "run_times": {"relaxation_and_ground_state": ["The learned potential PET-MAD, first guess at the structure, which DFT may not use (12 atoms): 12 s on 4 vCPUs (AMD EPYC).", "r²SCAN single point, 5 runs (12 atoms): from 8 s (168 k-points, light settings) to 22 s (400 k-points) on 4 vCPUs, summing to 79 s.", "r²SCAN relaxation (12 atoms, 192 k-points, 6 steps): 6 s on 16 vCPUs (AMD EPYC).", "r²SCAN single point with band energies, 2 runs (12 atoms, 240 k-points): 9 s (bands at 210 k-points) and 15 s (bands at 625 k-points) on 16 vCPUs (AMD EPYC).", "r²SCAN single point with band energies (12 atoms, 240 k-points, bands at 25 k-points): 14 s on 4 vCPUs (Intel Xeon).", "Together these used 15 vCPU-minutes."]}}